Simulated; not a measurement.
{"formula": "Li2PbGeO4", "space_group": "Pmn2_1", "property": "spin–orbit splittings at the band edges", "method": {"name": "r²SCAN with spin–orbit coupling", "program": "dft", "known_error": "In our tests on 11 semiconductors with no atom heavier than tellurium, r²SCAN's split-off energies were typically 5% under the measured ones (in Carrier and Wei, arXiv:cond-mat/0403409), while its gaps are usually too narrow, and its spin splittings have had only one test against measurement (Sakano et al., arXiv:1205.3005)."}, "notes": ["The bands, and so the gap, were made self-consistent with spin–orbit coupling, with no atom moved.", "Coordinates of k are in the reciprocal axes of the conventional cell.", "The remaining notes are on the crystal's structure and ground state.", "The gap in r²SCAN is typically 20 to 30% too narrow, by our tests.", "With spin–orbit coupling a gap in r²SCAN is usually too narrow, so it needn't be nearer the real one than the gap without."], "structure": {"cell": {"a": 7.419, "b": 5.066, "c": 5.32}, "sites": [["Li", "4b", 0.2466, 0.1839, 0], ["Pb", "2a", 0, 0.2614, 0.4686], ["Ge", "2a", 0, 0.7156, 0.0113], ["O", "2a", 0, 0.3654, 0.0329], ["O", "2a", 0, 0.8107, 0.3332], ["O", "4b", 0.1904, 0.8365, 0.8539]], "relaxed_in": "r²SCAN", "starting_structure": "a calculated one from the Alexandria database"}, "values": {"r²SCAN_gap_without_the_coupling_eV": 3.71, "r²SCAN_gap_with_the_coupling_eV": 3.37, "valence_top_at": "near k = (0.48, 0.09, 0.5)", "conduction_bottom_at": "near k = (0.5, 0.5, 0.29)", "valence_spin_splitting_meV": 10, "conduction_spin_splitting_meV": 330}, "ground_state": {"method": "r²SCAN", "program": "dft", "energy_above_hull_meV_per_atom": 25, "magnetic_order": "none"}, "notes_on_the_results": {"notes": ["Without the coupling, neither edge is a threefold level that lies clear of the other bands, so no split-off energy is given.", "Spins at the valence edge: the next level's spin isn't opposed to the edge's. The edge and the nearest level with an opposed spin lie 10 meV apart. The edge lies 0.111 Å⁻¹ from the zone-boundary point k = (0.5, 0, 0.5), where time reversal makes them meet, and 1.4 meV higher than the band there. At that point the level is fourfold, or nearly, so no one linear coefficient describes it.", "Spins at the conduction edge: the band's two branches lie 326 meV apart. The edge is a valley away from the k-points at which time reversal makes them meet, so it has no linear coefficient."]}, "run_times": {"this_property": ["r²SCAN+SOC single point with band energies (16 atoms, 54 k-points, with a search for the band edges over many further k-points): 47 s on 16 vCPUs (Intel Xeon)."]}}